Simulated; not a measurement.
{"formula": "Sr3Rh3Sn", "space_group": "Cmcm", "property": "plasma frequency and Fermi velocity", "method": {"name": "r²SCAN", "program": "The DFT code and BoltzTraP2 26.3.1", "known_error": "In our tests on 28 metals, its plasma frequencies missed the measured ones by 13% in the median and were mostly too high, most of all in the magnets Fe and FeSn, at 1.7 and 2.6 times the measured."}, "notes": ["BoltzTraP2 interpolated the bands from 740 irreducible k-points. The sums over the Fermi surface are at 300 K, without spin–orbit coupling. The plasma frequency is Drude's, unscreened. All electrons are taken to have one mean free path λ, which isn't calculated. Correlations that make electrons heavier are left out."], "structure": {"cell": {"a": 4.41, "b": 11.255, "c": 14.097}, "sites": [["Sr", "4c", 0, -0.0003, 0.25], ["Sr", "8f", 0, 0.2826, 0.1091], ["Rh", "4c", 0, 0.6881, 0.25], ["Rh", "8f", 0, 0.4314, 0.5902], ["Sn", "4a", 0, 0, 0]], "relaxed_in": "r²SCAN", "starting_structure": "a calculated one from the Alexandria database"}, "values": {"plasma_frequency_eV": 2.55, "rms_fermi_velocity_1e5_m_per_s": 3.38, "resistivity_times_mean_free_path_1e-16_ohm_m2": 28.3, "lowest_plasma_frequency_eV": 1.63, "highest_plasma_frequency_eV": 3.66, "resistivity_times_mean_free_path_along_best_axis_1e-16_ohm_m2": 15.6, "resistivity_times_mean_free_path_along_worst_axis_1e-16_ohm_m2": 53.0}, "ground_state": {"method": "r²SCAN", "program": "dft", "energy_above_hull_meV_per_atom": 16, "magnetic_order": "none"}, "notes_on_the_results": {"notes": ["The plasma frequency is 3.66 eV along a, 1.84 along c and 1.63 along b, with a root mean square of 2.55. On their own k-mesh, these sums have 0.54 states per eV and atom at the Fermi level.", "The resistivity times λ is 15.6 × 10⁻¹⁶ Ω m² along a, 43.2 along c and 53.0 along b, with a harmonic mean of 28.3."]}, "run_times": {"this_property": ["r²SCAN single point with band energies, 7 runs (14 atoms, 180 k-points): from 16 s (bands at 60 k-points) to 53 s (bands at 740 k-points) on 16 vCPUs (AMD EPYC), summing to 4.6 min.", "BoltzTraP2, band interpolation and Boltzmann transport, 4 runs (14 atoms, 7 bands): from 4 s (60 irreducible k-points) to 5 s (740 irreducible k-points) on 4 vCPUs (AMD EPYC), summing to 17 s.", "Together these used 74 vCPU-minutes."]}}